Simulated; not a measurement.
{"material": "amorphous SiO₂/largely crystalline HfO₂ with an oxide layer of 75% Na and 25% Ga", "family": "dipole layers between amorphous silica and largely crystalline hafnia", "design": {"dopant": "Ga", "codopant": "Na", "share": 75}, "added_cations_1e14_per_cm2": {"Ga": 1.81, "Na": 5.44}, "method": "Learned potentials made this structure. NEP89 quenched the two films, and PET-MAD relaxed them, and then, with every mass set to 25 u, melted the middle of the stack at 5000 K, held it at 3200 K for 4.5 ps, cooled it to 1400 K in 9 ps and then to 100 K, and relaxed it. r²SCAN at 500 eV (PAW, Γ point, dipole correction) then relaxed it for up to 12 steps, towards 0.12 eV/Å. Atoms tagged 0 stayed where the potentials put them, and those tagged 2 moved as one body. The undoped stacks' and crystalline oxides' values were calculated beforehand in the DFT code, with the same PAW files. A threshold shift is the vacuum step of a blank, which is the same stack with a layer of HfO₂, less this stack's.", "check_against_measurements": "This method missed its check: for six elements, differences between mean shifts were 0.32 V off, where 0.25 was allowed and predicting no change gives 0.44. That supports a large change's direction, and not its size. The other quantities are unchecked. No measured shift was compared for Ga. No measured shift was compared for Na.", "limits": "There is no silicon channel, gate metal or fixed charge, and the layer was put at the interface by hand. The potentials have no explicit long-range electrostatics. PET-MAD's energies favour large dipoles more than r²SCAN's do, so it probably exaggerates differences between layers. The slab's free faces can set its gap. The melt's height is fixed by an assumed volume for each oxide, which the added thickness mostly repeats.", "note": "This is one small glass. Its step scatters from glass to glass by 0.6 to 1.2 V, depending on the layer, so only the mean of many is a prediction. A state's shares are as the DFT code divides it among the atoms, and another division would give other shares.", "zero_of_the_shifts": "The blank only adds HfO₂ to HfO₂, which should shift nothing, yet its vacuum step lies 0.26 ± 0.05 V from that of the stack with no layer, for an unknown cause. So the zero of these shifts is unsure by about that much, and those from the blank were mostly more negative than the measured ones.", "threshold_shift_of_all_cells_V": {"mean": -1.174, "standard_error": 0.081, "cells": 125, "mean_from_the_stack_with_no_layer": -0.91}, "r2SCAN": {"vacuum_step_hafnia_less_silica_eV": 0.534, "slab_gap_eV": 3.0, "highest_filled_state_shares": {"O": 0.94, "Si": 0.04, "Hf": 0.01, "Na": 0.01, "Ga": 0.0}, "lowest_empty_state_shares": {"O": 0.67, "Si": 0.19, "Hf": 0.0, "Na": 0.12, "Ga": 0.02}, "threshold_shift_V": -1.83, "largest_force_left_eV_per_angstrom": 0.401, "dopants": {"Ga": {"effective_coordination_number": 3.88, "oxygen_bond_angstrom": 1.85, "share_of_its_oxygens_on_Si": 0.71, "share_of_its_oxygens_on_Hf": 0.29}, "Na": {"effective_coordination_number": 3.53, "oxygen_bond_angstrom": 2.407, "share_of_its_oxygens_on_Si": 0.67, "share_of_its_oxygens_on_Hf": 0.52}}, "Si_O_Si_bridges": 40, "oxygens_on_one_Si": 16, "O_O_bonds": 0}, "structure_from_the_learned_potentials": {"cell_angstrom": [10.5, 10.5, 28.0], "elements": "O O Si O O O O Si O O O Si O O O Si O Si Si O O O O O O O Si O Si Si O O O Si O O Si O Si O Si O O O O Si O O Si O Si O O O O Si O O Si O O Si Si O O Si Si O Si Si O O O O Hf O O O O O O O O O Hf Hf O Hf Hf O O Hf O Hf O O O Hf O Hf Hf O O O O O O Hf Hf O O O Hf Hf O O Hf O Hf O O Hf O O O Hf O O O O Hf Hf O Hf O O O Hf O O O O Hf Hf O O O O Na O Na Na Na O Ga Ga Na Na", "tags": "10001001100001100100101100100110101011111001100111110011100001001111001122121112221222121112211211212121222122111212121122221221111222112111212111111111111111", "positions_angstrom": [[6.49, 8.964, 9.872], [10.329, 9.98, 5.399], [3.38, 1.358, 6.102], [6.757, 5.049, 8.296], [0.503, 9.456, 10.045], [6.169, 8.656, 5.599], [4.841, 9.188, 7.781], [8.146, 1.925, 14.684], [8.338, 9.697, 17.143], [3.032, 5.545, 5.174], [8.821, 7.913, 5.475], [7.364, 7.682, 6.142], [7.902, 3.769, 6.327], [8.815, 7.539, 10.007], [5.883, 1.34, 9.199], [0.332, 0.782, 6.217], [10.494, 8.426, 7.507], [4.353, 2.045, 9.027], [10.331, 9.633, 8.596], [9.469, 2.91, 8.323], [8.918, 5.043, 10.092], [4.723, 3.605, 8.923], [5.136, 5.242, 10.747], [6.85, 3.334, 10.446], [10.488, 4.592, 6.619], [1.016, 7.548, 5.208], [9.924, 3.879, 9.654], [3.54, 8.05, 5.836], [9.413, 3.357, 6.762], [8.634, 6.332, 11.116], [2.882, 4.244, 15.711], [0.295, 0.471, 7.821], [3.516, 1.857, 10.406], [10.304, 8.426, 5.877], [9.524, 8.756, 12.34], [1.853, 0.997, 5.782], [4.091, 0.639, 11.381], [7.176, 6.549, 11.751], [5.325, 6.623, 15.75], [10.157, 2.873, 10.869], [2.561, 5.774, 15.307], [9.912, 2.078, 5.895], [6.963, 6.157, 5.839], [9.649, 6.115, 12.357], [0.841, 4.611, 9.113], [3.625, 4.202, 5.94], [1.872, 6.428, 7.339], [9.862, 7.948, 15.195], [7.844, 8.478, 9.158], [4.112, 9.969, 10.244], [5.933, 4.427, 9.633], [4.857, 7.682, 16.93], [3.558, 1.579, 7.709], [3.666, 2.724, 5.25], [8.743, 2.412, 13.13], [4.904, 8.881, 9.381], [8.144, 1.168, 10.856], [4.324, 0.111, 5.635], [2.386, 6.914, 5.856], [5.187, 4.408, 6.307], [7.48, 7.823, 7.742], [0.24, 9.558, 11.686], [4.714, 9.126, 6.18], [2.556, 3.998, 7.163], [3.297, 0.248, 12.684], [9.377, 1.772, 11.812], [6.639, 1.735, 10.668], [6.645, 7.005, 14.996], [6.7, 4.818, 6.684], [1.29, 4.928, 7.575], [1.466, 8.729, 12.462], [8.715, 9.816, 8.79], [6.428, 5.731, 22.762], [1.178, 8.485, 21.001], [2.74, 3.258, 17.474], [1.17, 5.757, 20.81], [9.766, 4.515, 19.246], [4.681, 8.093, 12.588], [7.68, 2.147, 17.839], [4.682, 8.487, 20.99], [4.68, 0.512, 20.805], [6.428, 0.481, 22.757], [4.014, 6.368, 14.823], [2.926, 5.732, 22.756], [9.931, 9.605, 21.299], [8.176, 1.768, 22.394], [2.996, 4.642, 19.018], [8.177, 7.017, 22.392], [1.196, 0.606, 18.671], [1.291, 1.907, 17.023], [9.434, 2.267, 15.65], [4.678, 1.77, 22.388], [4.677, 3.236, 20.999], [4.518, 0.747, 18.674], [6.415, 4.576, 19.093], [9.928, 8.17, 22.826], [1.991, 6.692, 16.588], [8.256, 0.444, 18.707], [6.426, 8.172, 22.813], [4.962, 6.269, 18.695], [4.678, 7.022, 22.383], [9.968, 6.972, 18.251], [6.426, 2.922, 22.823], [4.766, 2.522, 17.52], [1.174, 3.233, 20.998], [9.925, 5.728, 22.762], [8.184, 8.482, 21.001], [9.926, 8.608, 17.098], [9.923, 4.352, 21.292], [9.924, 2.92, 22.819], [6.695, 7.151, 18.831], [4.262, 10.308, 16.978], [8.216, 5.813, 18.721], [2.924, 4.353, 21.292], [9.983, 9.723, 19.163], [2.931, 8.171, 22.813], [3.064, 8.7, 17.081], [9.931, 0.479, 22.771], [9.83, 3.148, 17.428], [1.549, 6.037, 14.061], [2.925, 2.921, 22.818], [2.931, 9.604, 21.288], [8.183, 0.506, 20.814], [4.679, 5.757, 20.806], [0.949, 4.4, 17.43], [1.176, 1.768, 22.39], [2.932, 0.48, 22.755], [2.807, 1.858, 19.046], [2.749, 8.988, 15.035], [6.355, 10.32, 19.128], [6.489, 3.516, 17.037], [6.428, 4.353, 21.293], [8.174, 3.228, 20.999], [1.175, 7.019, 22.39], [9.971, 1.727, 18.834], [3.053, 7.215, 18.758], [8.175, 5.756, 20.81], [1.39, 5.978, 18.585], [5.394, 5.319, 16.819], [2.934, 9.828, 19.102], [1.173, 0.51, 20.81], [1.139, 9.639, 17.128], [6.434, 9.605, 21.288], [0.191, 7.375, 13.541], [7.623, 0.444, 14.594], [0.025, 0.638, 12.044], [4.428, 7.422, 9.772], [5.619, 1.156, 11.761], [6.324, 9.692, 16.161], [6.999, 3.058, 15.129], [1.432, 0.634, 15.13], [7.709, 5.182, 14.123], [2.995, 5.666, 10.051], [8.3, 4.651, 17.067], [3.277, 8.974, 13.321], [5.386, 6.952, 11.418], [7.831, 1.194, 8.056], [7.585, 8.844, 13.692]]}, "structure_after_r2SCAN": {"cell_angstrom": [10.5, 10.5, 28.0], "elements": "O O Si O O O O Si O O O Si O O O Si O Si Si O O O O O O O Si O Si Si O O O Si O O Si O Si O Si O O O O Si O O Si O Si O O O O Si O O Si O O Si Si O O Si Si O Si Si O O O O Hf O O O O O O O O O Hf Hf O Hf Hf O O Hf O Hf O O O Hf O Hf Hf O O O O O O Hf Hf O O O Hf Hf O O Hf O Hf O O Hf O O O Hf O O O O Hf Hf O Hf O O O Hf O O O O Hf Hf O O O O Na O Na Na Na O Ga Ga Na Na", "tags": "10001001100001100100101100100110101011111001100111110011100001001111001122121112221222121112211211212121222122111212121122221221111222112111212111111111111111", "positions_angstrom": [[6.557, 8.98, 9.864], [10.329, 9.98, 5.399], [3.38, 1.358, 6.102], [6.757, 5.049, 8.296], [0.599, 9.421, 9.94], [6.169, 8.656, 5.599], [4.841, 9.188, 7.781], [8.096, 1.55, 14.25], [8.343, 9.302, 16.538], [3.032, 5.545, 5.174], [8.821, 7.913, 5.475], [7.364, 7.682, 6.142], [7.902, 3.769, 6.327], [8.949, 7.582, 9.915], [5.907, 1.308, 9.1], [0.332, 0.782, 6.217], [10.494, 8.426, 7.507], [4.388, 2.037, 9.011], [10.331, 9.633, 8.596], [9.469, 2.91, 8.323], [8.936, 5.029, 9.988], [4.723, 3.605, 8.923], [5.304, 5.16, 10.854], [6.933, 3.26, 10.328], [10.488, 4.592, 6.619], [1.016, 7.548, 5.208], [9.968, 3.872, 9.613], [3.54, 8.05, 5.836], [9.413, 3.357, 6.762], [8.867, 6.341, 11.006], [2.996, 3.712, 15.074], [0.295, 0.471, 7.821], [3.6, 1.804, 10.416], [10.304, 8.426, 5.877], [9.895, 8.696, 12.42], [1.853, 0.997, 5.782], [4.223, 0.599, 11.37], [7.442, 6.584, 11.704], [5.438, 6.185, 15.256], [10.27, 2.845, 10.787], [2.765, 5.259, 14.687], [9.912, 2.078, 5.895], [6.963, 6.157, 5.839], [10.087, 6.139, 12.019], [0.867, 4.59, 9.101], [3.625, 4.202, 5.94], [1.872, 6.428, 7.339], [9.996, 7.315, 14.884], [7.894, 8.487, 9.133], [4.166, 9.895, 10.266], [5.968, 4.387, 9.626], [4.846, 7.241, 16.376], [3.558, 1.579, 7.709], [3.666, 2.724, 5.25], [8.712, 2.259, 12.827], [4.969, 8.821, 9.381], [8.268, 1.094, 10.58], [4.324, 0.111, 5.635], [2.386, 6.914, 5.856], [5.187, 4.408, 6.307], [7.48, 7.823, 7.742], [0.472, 9.489, 11.564], [4.714, 9.126, 6.18], [2.556, 3.998, 7.163], [3.476, 0.194, 12.717], [9.486, 1.657, 11.582], [6.748, 1.668, 10.538], [6.823, 6.606, 14.667], [6.7, 4.818, 6.684], [1.29, 4.928, 7.575], [1.819, 8.637, 11.978], [8.725, 9.829, 8.728], [6.462, 5.236, 22.169], [1.212, 7.99, 20.408], [2.786, 2.783, 16.892], [1.204, 5.262, 20.217], [9.835, 4.06, 18.649], [4.998, 8.103, 12.542], [7.71, 1.756, 17.377], [4.716, 7.992, 20.397], [4.715, 0.016, 20.212], [6.463, -0.014, 22.164], [4.23, 5.858, 14.212], [2.96, 5.237, 22.163], [9.965, 9.11, 20.706], [8.211, 1.273, 21.801], [3.039, 4.16, 18.422], [8.211, 6.522, 21.799], [1.223, 0.15, 18.095], [1.322, 1.45, 16.46], [9.404, 1.804, 15.207], [4.712, 1.274, 21.795], [4.711, 2.74, 20.406], [4.527, 0.23, 18.052], [6.444, 4.126, 18.53], [9.962, 7.674, 22.233], [2.164, 6.138, 15.972], [8.255, 0.013, 18.129], [6.46, 7.677, 22.22], [4.978, 5.819, 18.164], [4.712, 6.526, 21.79], [10.022, 6.507, 17.765], [6.46, 2.427, 22.23], [4.796, 2.013, 16.957], [1.208, 2.737, 20.406], [9.959, 5.232, 22.169], [8.218, 7.986, 20.408], [9.905, 8.188, 16.684], [9.958, 3.856, 20.699], [9.959, 2.425, 22.226], [6.718, 6.691, 18.264], [4.158, 9.822, 16.316], [8.256, 5.383, 18.156], [2.959, 3.858, 20.699], [9.982, 9.252, 18.58], [2.966, 7.676, 22.22], [3.021, 8.175, 16.6], [9.966, -0.016, 22.178], [9.869, 2.704, 16.915], [1.846, 5.577, 13.368], [2.96, 2.426, 22.226], [2.965, 9.109, 20.695], [8.218, 0.011, 20.221], [4.713, 5.262, 20.213], [1.008, 3.936, 16.806], [1.21, 1.273, 21.798], [2.967, -0.015, 22.162], [2.844, 1.372, 18.456], [2.426, 8.342, 14.452], [6.361, 9.846, 18.491], [6.482, 3.077, 16.57], [6.462, 3.858, 20.7], [8.209, 2.733, 20.406], [1.209, 6.524, 21.797], [10.012, 1.251, 18.286], [3.018, 6.744, 18.219], [8.21, 5.261, 20.217], [1.395, 5.458, 18.033], [5.407, 4.877, 16.31], [2.97, 9.329, 18.507], [1.208, 0.015, 20.217], [1.143, 9.159, 16.589], [6.469, 9.109, 20.695], [0.696, 7.276, 13.378], [7.599, 0.074, 14.044], [0.176, 0.579, 11.87], [4.598, 7.33, 9.778], [5.766, 1.093, 11.667], [6.302, 9.255, 15.561], [6.948, 2.648, 14.7], [1.68, 0.319, 14.574], [8.234, 4.9, 14.19], [2.918, 5.348, 11.182], [8.338, 4.233, 16.503], [3.43, 8.825, 13.003], [5.637, 6.893, 11.38], [7.86, 1.191, 7.965], [7.853, 8.402, 13.424]]}, "run_times": ["melt and quench of 2 cells with the learned potential PET-MAD, 64 runs (158 atoms): 2,685 to 6,241 s each on 4 vCPUs (AMD EPYC, Intel Xeon).", "r²SCAN relaxation, 125 runs (158 atoms): 138 to 780 s each on 16 vCPUs (AMD EPYC, Intel Xeon).", "HSE06 single point, 4 runs (158 atoms): 514 to 1,085 s each on 16 vCPUs (AMD EPYC, Intel Xeon)."]}